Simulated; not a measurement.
{"formula": "CsPO2F2", "space_group": "Pnma", "property": "phonon spectrum", "method": {"name": "harmonic phonons by finite displacements in r²SCAN", "program": "The DFT code for the forces and phonopy 4.13 for the interpolation, with our own scripts for the force constants and sums", "known_error": "In our tests of r²SCAN on insulators without moments, the highest optical frequency at Γ, without any longitudinal shift, was typically 1.3% from the measured one (91 crystals) and the entropy at 298 K 1.2% (62), with nine in ten within about 6 and 4%, but one soft polar mode was 30% too low."}, "notes": ["The force constants are from frozen waves at 8 distinct wavevectors, on a superlattice that is at least 13 Å across.", "The LO–TO splitting is from Born charges and ε∞ found by perturbation theory with r²SCAN.", "The optical frequencies at Γ are without the shift of the longitudinal modes.", "The sums over the modes are given whether or not the crystal survives to each temperature, and leave out anharmonicity and thermal expansion.", "An instability between the calculated wavevectors could be missed, as could a weak one to a uniform strain.", "The Debye temperature is that of a Debye spectrum with the same mean frequency, and can lie far from the usual one, which rests on the sound waves.", "The dispersion's lines are in the reciprocal axes of the conventional cell, and run from Γ up to the wave that doubles the primitive cell. A point with * is interpolated, which is least sure for the lowest branches, and can make a real mode imaginary. At ζ = 0 the longitudinal modes have their shift for that direction.", "Wavevectors q are in the reciprocal axes of the conventional cell.", "The remaining notes are on the crystal's structure and ground state.", "The gap in r²SCAN is typically 20 to 30% too narrow, by our tests."], "structure": {"cell": {"a": 8.315, "b": 6.882, "c": 8.019}, "sites": [["Cs", "4c", 0.1328, 0.25, 0.1432], ["P", "4c", 0.1197, 0.25, 0.6814], ["O", "8d", 0.1188, 0.0619, 0.7699], ["F", "4c", 0.2643, 0.25, 0.5535], ["F", "4c", 0.4811, 0.25, 0.9528]], "relaxed_in": "r²SCAN", "starting_structure": "a measured one from the Crystallography Open Database"}, "values": {"has_imaginary_modes": false, "highest_frequency_cm-1": 1360, "optical_frequencies_at_gamma_cm-1": [36, 37, 37, 38, 39, 41, 41, 43, 47, 48, 53, 56, 57, 63, 64, 69, 71, 78, 78, 79, 82, 84, 84, 84, 86, 96, 98, 101, 102, 102, 103, 110, 112, 339, 342, 344, 346, 346, 347, 348, 349, 478, 479, 481, 484, 485, 490, 496, 498, 499, 499, 500, 505, 789, 798, 800, 806, 808, 809, 830, 831, 1135, 1139, 1145, 1152, 1309, 1309, 1310, 1317], "highest_longitudinal_frequency_at_gamma_cm-1": 1360, "frequencies_at_zone_boundary_cm-1": {"q = (0, 0, 1/2)": [21, 21, 27, 27, 37, 37, 40, 40, 45, 45, 49, 49, 51, 51, 56, 56, 65, 65, 68, 68, 75, 75, 84, 84, 85, 85, 90, 90, 98, 98, 102, 102, 107, 107, 111, 111, 340, 340, 345, 345, 346, 346, 346, 346, 479, 479, 482, 482, 488, 488, 495, 495, 503, 503, 508, 508, 794, 794, 806, 806, 819, 819, 830, 830, 1139, 1139, 1164, 1164, 1309, 1309, 1314, 1314], "q = (1/2, 0, 0)": [23, 23, 28, 28, 40, 40, 43, 43, 44, 44, 47, 47, 53, 53, 54, 54, 58, 58, 60, 60, 79, 79, 81, 81, 84, 84, 87, 87, 97, 97, 107, 107, 108, 108, 115, 115, 342, 342, 344, 344, 345, 345, 348, 348, 482, 482, 488, 488, 488, 488, 496, 496, 498, 498, 503, 503, 794, 794, 800, 800, 820, 820, 847, 847, 1138, 1138, 1147, 1147, 1309, 1309, 1314, 1314], "q = (0, 1/2, 0)": [27, 27, 33, 33, 35, 35, 38, 38, 42, 42, 48, 48, 48, 48, 56, 56, 63, 63, 73, 73, 75, 75, 80, 80, 90, 90, 90, 90, 94, 94, 96, 96, 109, 109, 120, 120, 340, 340, 345, 345, 346, 346, 353, 353, 479, 479, 483, 483, 492, 492, 496, 496, 499, 499, 501, 501, 793, 793, 803, 803, 807, 807, 828, 828, 1138, 1138, 1145, 1145, 1310, 1310, 1344, 1344], "q = (0, 1/2, 1/2)": [29, 29, 37, 37, 40, 40, 40, 40, 43, 43, 47, 47, 50, 50, 59, 59, 63, 63, 71, 71, 77, 77, 81, 81, 90, 90, 90, 90, 94, 94, 96, 96, 110, 110, 117, 117, 340, 340, 344, 344, 345, 345, 351, 351, 479, 479, 485, 485, 487, 487, 496, 496, 501, 501, 506, 506, 794, 794, 807, 807, 808, 808, 828, 828, 1138, 1138, 1149, 1149, 1310, 1310, 1339, 1339], "q = (1/2, 1/2, 0)": [35, 35, 35, 35, 37, 37, 37, 37, 46, 46, 46, 46, 57, 57, 57, 57, 61, 61, 61, 61, 77, 77, 77, 77, 91, 91, 91, 91, 95, 95, 95, 95, 113, 113, 113, 113, 344, 344, 344, 344, 349, 349, 349, 349, 485, 485, 485, 485, 491, 491, 491, 491, 500, 500, 500, 500, 797, 797, 797, 797, 823, 823, 823, 823, 1141, 1141, 1141, 1141, 1324, 1324, 1324, 1324], "q = (1/2, 0, 1/2)": [36, 36, 36, 36, 38, 38, 39, 39, 44, 44, 44, 44, 48, 48, 60, 60, 61, 61, 67, 67, 72, 72, 83, 83, 84, 84, 87, 87, 104, 104, 105, 105, 107, 107, 108, 108, 343, 343, 344, 344, 345, 345, 346, 346, 482, 482, 487, 487, 488, 488, 491, 491, 505, 505, 505, 505, 798, 798, 798, 798, 822, 822, 838, 838, 1143, 1143, 1152, 1152, 1311, 1311, 1312, 1312], "q = (1/2, 1/2, 1/2)": [38, 38, 38, 38, 43, 43, 43, 43, 47, 47, 47, 47, 55, 55, 55, 55, 63, 63, 63, 63, 78, 78, 78, 78, 90, 90, 90, 90, 95, 95, 95, 95, 113, 113, 113, 113, 344, 344, 344, 344, 346, 346, 346, 346, 485, 485, 485, 485, 489, 489, 489, 489, 503, 503, 503, 503, 798, 798, 798, 798, 824, 824, 824, 824, 1143, 1143, 1143, 1143, 1322, 1322, 1322, 1322]}, "dispersion_cm-1": {"(ζ, 0, 0)": {"ζ = 0": [0, 0, 0, 36, 37, 37, 38, 39, 41, 41, 43, 47, 48, 53, 56, 59, 63, 64, 69, 71, 78, 79, 81, 82, 84, 84, 84, 86, 96, 101, 101, 102, 103, 110, 112, 123, 339, 342, 344, 346, 347, 347, 347, 349, 479, 481, 484, 485, 490, 494, 496, 498, 499, 499, 500, 505, 789, 800, 800, 808, 809, 831, 831, 855, 1135, 1139, 1145, 1152, 1309, 1309, 1310, 1317], "ζ = 1/4*": [12, 16, 22, 33, 35, 37, 40, 41, 42, 45, 46, 47, 48, 53, 56, 57, 61, 62, 64, 66, 79, 79, 81, 82, 82, 84, 86, 87, 96, 99, 103, 105, 107, 109, 110, 121, 340, 343, 344, 345, 346, 346, 348, 349, 481, 482, 483, 486, 489, 494, 495, 498, 498, 498, 501, 504, 791, 798, 799, 805, 813, 826, 839, 853, 1137, 1139, 1145, 1150, 1308, 1310, 1311, 1316], "ζ = 1/2": [23, 23, 28, 28, 40, 40, 43, 43, 44, 44, 47, 47, 53, 53, 54, 54, 58, 58, 60, 60, 79, 79, 81, 81, 84, 84, 87, 87, 97, 97, 107, 107, 108, 108, 115, 115, 342, 342, 344, 344, 345, 345, 348, 348, 482, 482, 488, 488, 488, 488, 496, 496, 498, 498, 503, 503, 794, 794, 800, 800, 820, 820, 847, 847, 1138, 1138, 1147, 1147, 1309, 1309, 1314, 1314]}, "(0, ζ, 0)": {"ζ = 0": [0, 0, 0, 36, 37, 37, 38, 39, 41, 41, 43, 47, 48, 53, 56, 57, 63, 68, 69, 71, 78, 78, 79, 82, 84, 84, 85, 86, 96, 98, 101, 101, 102, 103, 112, 141, 339, 342, 344, 346, 347, 347, 347, 349, 478, 479, 481, 485, 490, 494, 496, 498, 499, 499, 500, 505, 789, 798, 800, 806, 808, 809, 831, 831, 1135, 1139, 1145, 1152, 1309, 1309, 1317, 1360], "ζ = 1/4*": [17, 19, 31, 34, 35, 38, 40, 41, 42, 43, 44, 45, 49, 50, 55, 56, 64, 65, 68, 69, 76, 77, 79, 82, 86, 87, 88, 88, 95, 97, 99, 99, 106, 107, 113, 135, 339, 341, 344, 345, 346, 348, 350, 351, 479, 479, 482, 484, 490, 493, 496, 497, 498, 499, 500, 504, 790, 797, 801, 806, 807, 808, 829, 830, 1136, 1141, 1142, 1150, 1309, 1310, 1327, 1356], "ζ = 1/2": [27, 27, 33, 33, 35, 35, 38, 38, 42, 42, 48, 48, 48, 48, 56, 56, 63, 63, 73, 73, 75, 75, 80, 80, 90, 90, 90, 90, 94, 94, 96, 96, 109, 109, 120, 120, 340, 340, 345, 345, 346, 346, 353, 353, 479, 479, 483, 483, 492, 492, 496, 496, 499, 499, 501, 501, 793, 793, 803, 803, 807, 807, 828, 828, 1138, 1138, 1145, 1145, 1310, 1310, 1344, 1344]}, "(0, 0, ζ)": {"ζ = 0": [0, 0, 0, 36, 37, 37, 38, 39, 41, 41, 43, 47, 48, 53, 56, 57, 63, 64, 69, 71, 78, 79, 82, 84, 84, 84, 86, 92, 96, 98, 101, 102, 103, 110, 112, 117, 339, 342, 344, 346, 347, 347, 348, 349, 478, 479, 481, 484, 485, 490, 498, 498, 499, 500, 505, 511, 789, 798, 806, 808, 809, 821, 831, 833, 1135, 1145, 1152, 1170, 1309, 1309, 1310, 1317], "ζ = 1/4*": [12, 15, 27, 29, 36, 36, 39, 40, 41, 46, 46, 46, 49, 54, 55, 57, 63, 65, 68, 71, 76, 77, 83, 84, 84, 86, 86, 92, 97, 98, 102, 102, 103, 111, 112, 114, 340, 341, 344, 346, 346, 347, 347, 348, 479, 479, 481, 483, 486, 489, 496, 496, 502, 502, 506, 510, 791, 797, 805, 808, 813, 821, 830, 832, 1137, 1142, 1157, 1168, 1309, 1309, 1311, 1316], "ζ = 1/2": [21, 21, 27, 27, 37, 37, 40, 40, 45, 45, 49, 49, 51, 51, 56, 56, 65, 65, 68, 68, 75, 75, 84, 84, 85, 85, 90, 90, 98, 98, 102, 102, 107, 107, 111, 111, 340, 340, 345, 345, 346, 346, 346, 346, 479, 479, 482, 482, 488, 488, 495, 495, 503, 503, 508, 508, 794, 794, 806, 806, 819, 819, 830, 830, 1139, 1139, 1164, 1164, 1309, 1309, 1314, 1314]}}, "density_of_states": {"bin_width_cm-1": 100, "percent_of_modes": [43, 7, 0, 11, 12, 5, 0, 3, 8, 0, 0, 6, 0, 6]}, "mean_frequency_cm-1": 381, "mean_frequency_by_element_cm-1": {"Cs": 58, "P": 627, "O": 474, "F": 327}, "debye_temperature_of_the_mean_frequency_K": 731, "widest_gap_cm-1": 280, "branch_groups": [{"branches": 36, "range_cm-1": [0, 141], "kinetic_energy_percent": {"Cs": 33, "F": 31, "O": 26, "P": 10}}, {"branches": 8, "range_cm-1": [339, 353], "kinetic_energy_percent": {"F": 55, "O": 44}}, {"branches": 12, "range_cm-1": [478, 511], "kinetic_energy_percent": {"O": 47, "F": 33, "P": 20}}, {"branches": 8, "range_cm-1": [789, 855], "kinetic_energy_percent": {"F": 56, "P": 36}}, {"branches": 4, "range_cm-1": [1135, 1170], "kinetic_energy_percent": {"O": 71, "P": 28}}, {"branches": 4, "range_cm-1": [1308, 1360], "kinetic_energy_percent": {"O": 53, "P": 47}}], "zero_point_energy_meV_per_atom": 70.9, "vibrational_free_energy_meV_per_atom": {"50 K": 69, "100 K": 64, "200 K": 43, "298 K": 15, "600 K": -106, "1000 K": -320}, "vibrational_entropy_J_per_K_mol_atoms": {"50 K": 7.2, "100 K": 14.6, "200 K": 24.2, "298 K": 31.0, "600 K": 45.3, "1000 K": 57.1}, "isochoric_heat_capacity_J_per_K_mol_atoms": {"50 K": 9.1, "100 K": 12.1, "200 K": 15.8, "298 K": 18.4, "600 K": 22.2, "1000 K": 23.8}, "isochoric_specific_heat_at_298_K_J_per_g_K": 0.471, "mean_on_site_force_constant_N_per_m": {"Cs": 31, "P": 1095, "O": 382, "F": 212}, "rms_displacement_along_one_axis_at_298_K_Å": {"Cs": 0.172, "P": 0.169, "O": 0.209, "F": 0.27}, "rms_displacement_along_one_axis_at_0_K_Å": {"Cs": 0.051, "P": 0.058, "O": 0.082, "F": 0.093}, "rms_displacement_by_axis_at_298_K_Å": {"Cs": {"a": 0.174, "b": 0.166, "c": 0.177}, "P": {"a": 0.171, "b": 0.166, "c": 0.169}, "O": {"a": 0.236, "b": 0.16, "c": 0.223}, "F": {"a": 0.27, "b": 0.281, "c": 0.259}}}, "ground_state": {"method": "r²SCAN", "program": "dft", "energy_above_hull_meV_per_atom": 0, "magnetic_order": "none"}, "notes_on_the_results": {"notes": ["The zone's boundary is listed only where a wave doubles the cell. The softest mode there has 47% of its kinetic energy on Cs and 35% on F, and moves the atoms mostly along a. F moves furthest."]}, "run_times": {"this_property": ["r²SCAN single point (24 atoms, 32 k-points): 22 s on 4 vCPUs (AMD EPYC).", "r²SCAN single point, 92 runs: from 9 s (24 atoms, 32 k-points) to 28 s (48 atoms, 16 k-points) on 16 vCPUs (AMD EPYC), summing to 29 min.", "r²SCAN DFPT permittivity and Born charges with their ground state (24 atoms, 24 k-points, further k-points of its own for the field's response): 17 s on 16 vCPUs (AMD EPYC).", "phonopy, phonon spectrum and thermal properties from given force constants (24 atoms): 4 s on 4 vCPUs (AMD EPYC).", "phonopy, phonon density of states from given force constants (24 atoms): 2 s on 4 vCPUs (AMD EPYC).", "phonopy, phonon dispersion from given force constants (24 atoms): 2 s on 4 vCPUs (AMD EPYC).", "Together these used 7.9 vCPU-hours."]}}